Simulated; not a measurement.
{"formula": "KCr(SO4)2", "space_group": "P-3", "property": "electric field gradients and quadrupole couplings", "method": {"name": "r²SCAN+U (U = 1 eV on Cr)", "program": "dft", "known_error": "In our tests on 74 crystals, none a known magnet or with a U, 83 quadrupole couplings lay typically 10% from the measured ones, but small ones can be far off, and in four salts with nearly degenerate d orbitals Fe's Mössbauer splittings were mostly 1.6 to 3 times too large."}, "notes": ["The gradients are for atoms at rest. Vzz is the tensor's principal value of largest size. A coupling is the size of eQVzz/h, for the isotope's tabulated quadrupole moment Q (Stone, IAEA, INDC(NDS)-0833, 2021). A site's number counts its element's sites in the structure's order.", "The gradients are those of the magnetic state, whose order, uneven filling of the orbitals or slight distortion can give a site a gradient or an asymmetry that the structure's symmetry forbids. Where it makes a site's atoms differ, the largest is given. An NQR line leaves out the hyperfine field of that order, which would split it.", "The remaining notes are on the crystal's structure and ground state.", "In our tests on oxides, the gap in r²SCAN with a U missed measured ones by 0.5 eV on average, and was about as often too wide as too narrow.", "r²SCAN+U can choose the wrong magnetic order, or give one to a crystal that really has none."], "caution": "The crystal's structure or ground state is in some doubt; see the notes after the results.", "structure": {"cell": {"a": 4.769, "c": 8.029}, "sites": [["K", "1a", 0, 0, 0], ["Cr", "1b", 0, 0, 0.5], ["S", "2d", "1/3", "2/3", 0.2898], ["O", "2d", "1/3", "2/3", 0.1093], ["O", "6g", 0.0594, 0.3561, 0.352]], "relaxed_in": "r²SCAN+U (U = 1 eV on Cr)", "starting_structure": "a calculated one from the Open Quantum Materials Database"}, "values": {"sites": {"K": {"Vzz_1e21_V_per_m2": 1.94, "asymmetry": 0.0, "Vzz_axis": "along c", "isotope": "39K", "quadrupole_coupling_size_MHz": 2.82, "highest_NQR_line_MHz": 1.41}, "Cr": {"Vzz_1e21_V_per_m2": -0.94, "asymmetry": 0.0, "isotope": "53Cr", "quadrupole_coupling_size_MHz": 3.41, "highest_NQR_line_MHz": 1.7}, "S": {"Vzz_1e21_V_per_m2": -3.34, "asymmetry": 0.0, "isotope": "33S", "quadrupole_coupling_size_MHz": 5.61, "highest_NQR_line_MHz": 2.8}, "O1": {"Vzz_1e21_V_per_m2": 12.7, "asymmetry": 0.0, "isotope": "17O", "quadrupole_coupling_size_MHz": 7.88, "highest_NQR_line_MHz": 2.36}, "O2": {"Vzz_1e21_V_per_m2": 14.6, "asymmetry": 0.22, "isotope": "17O", "quadrupole_coupling_size_MHz": 9.01, "highest_NQR_line_MHz": 2.68}}}, "ground_state": {"method": "r²SCAN+U", "program": "dft", "energy_above_hull_meV_per_atom": 0, "magnetic_order": "ferromagnetic", "kind_of_order_is_decided_in_this_method": false}, "notes_on_the_results": {"notes": ["The remaining notes are on the crystal's structure and ground state.", "The magnetic order is undecided, since the lowest states are too close to rank with confidence."]}, "run_times": {"this_property": ["r²SCAN+U single point with electric field gradients (12 atoms, 8×8×8 k-mesh, spin-polarised): 14 s on 16 vCPUs (AMD EPYC)."]}}